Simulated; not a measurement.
{"formula": "NaInWF6", "space_group": "P-31c", "property": "magnetic ground state among collinear orders", "method": {"name": "r²SCAN+U (U = 3 eV on W)", "program": "dft", "known_error": "On oxides and halides with a U in our tests, it told rightly whether a magnet has a net moment or is an antiferromagnet in 158 of 184, missed measured ordered moments by 0.3 μB on average, and gave an order to 10 of 11 that really have none. Its competing phases and elements may have used any of our builds. Put on one zero, their energies agreed within 0.13 meV per atom in nine of ten, but about one magnetic run in fifty ended in another state."}, "notes": ["The moments are spins alone, and a site's is that within a sphere whose radius is about 0.4 of its atom's shortest bond. That holds only a third to three quarters of a 4d or 5d ion's spin.", "The values with spin–orbit coupling rest on a further run, with no atom moved and the spins started along c. All the others leave it out.", "The gap in r²SCAN+U may be too narrow, but a U on Mo or W can also open a gap in a crystal that is really a metal.", "The magnetic orders were compared without spin–orbit coupling, which is strong on W, and can change which is lowest."], "caution": "Some of these results are doubtful; see the notes after them.", "values": {"magnetic_order": "ferromagnetic", "kind_of_order_is_decided_in_this_method": false, "net_moment_μB_per_formula_unit": 2.0, "magnetisation_T": 0.14, "site_moments_μB": {"W": 0.96, "F": 0.03}, "with_spin_orbit": {"sizes_of_spin_moments_μB": {"W": 0.92}, "net_spin_moment_μB_per_formula_unit": 1.92}, "without_it_on_the_same_k_points": {"sizes_of_spin_moments_μB": {"W": 0.96}, "net_spin_moment_μB_per_formula_unit": 2.0}}, "structure": {"cell": {"a": 5.741, "c": 11.502}, "sites": [["Na", "2c", "1/3", "2/3", 0.25], ["In", "2b", 0, 0, 0], ["W", "2d", "2/3", "1/3", 0.25], ["F", "12i", 0.043, 0.3908, 0.6514]], "relaxed_in": "r²SCAN+U (U = 3 eV on W)", "starting_structure": "a calculated one from the Alexandria database"}, "ground_state": {"method": "r²SCAN+U", "program": "dft", "energy_above_hull_meV_per_atom": 131}, "notes_on_the_results": {"notes": ["The lowest orders that were compared lie within 1 meV per magnetic atom of each other, so in this method the crystal would order only below about 10 K, if at all, unless other pairs of spins couple more strongly.", "The lowest calculated mixture of competing phases rests on the fitted energy of W, with which that metal's compounds are usually off by 0.1 eV for each of its atoms, and seldom by over 0.3. Alloys and other metal-rich compounds of W are left out in r²SCAN+U, and one of them might lower the mixture.", "The magnetic order is undecided, since the lowest states are too close to rank with confidence. One of them has opposed spins and no net moment, and the values are for another.", "This is the lowest state found from seven collinear starts. The gap depends on the order: in r²SCAN+U and on the same k-points, another state, with opposed spins and no net moment, has a gap that is 0.19 eV wider.", "The electrons with a U may settle in several states, and this is the lowest that a search found in this cell."]}}